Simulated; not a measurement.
{"material": "amorphous Sc₂O₃ on InAs", "family": "amorphous insulators on silicon, germanium and other cubic channels", "design": {"channel": "InAs", "host": "Sc", "guest": "Sc", "share": 0.1, "nitrogen": 0}, "what": "one periodic stack of amorphous Sc₂O₃ and InAs(001), with two interfaces", "formula": "In48Sc64As40O108", "method": "A stack is periodic, with two abrupt interfaces on InAs(001), and has no native oxide, interlayer, hydrogen or fixed charge. Both of the channel's faces end in In. The insulator has just enough extra anions to take the electrons of the faces' cut bonds. The insulator was melted and quenched between the faces by the learned potential PET-MAD, with every mass set to 25 u, under restraints that keep the channel whole, its back bonds free of anions, the anions apart and the film unpolarised. Then r²SCAN relaxed it for up to about eight steps at one k-point, with the channel's inner planes held, and lined up the two sides by the potentials at their atoms. The insulator's edges are medians over 6 cells of the glass alone, which PET-MAD quenched and r²SCAN relaxed. They are from PBE0 with 1/ε∞ of exact exchange, in one snapshot of PET-MAD's zero-point and 300 K vibrations. The channel's edges are HSE06's at r²SCAN's lattice, with the valence edge raised as spin–orbit coupling raises r²SCAN's. The code is our DFT code, but for the channel's lattice and spin–orbit shift and the glass's ε∞, which are VASP's.", "check_against_measurements": {"summary": "This method failed its check, against internal photoemission from one group on 12 channels and photoemission from seven groups on silicon. Between channels, a change in the insulator's conduction edge over the channel's valence edge was 0.68 eV off (root mean square), where 0.5 was allowed and predicting no change gives 0.70. A change of insulator was 0.69 eV off for electrons, against 0.64, and 0.87 for holes, against 0.92. Without silica, both were about twice as far off as predicting no change. Against internal photoemission, the conduction edges of insulators other than silica lay 0.5 eV too low on silicon, on average, and 0.5 eV too high on germanium. Barriers for holes were 0.7 eV too high on average, and Al₂O₃'s and HfO₂'s on silicon 0.9 to 2.3 eV too high. Nine of the alloy channels weren't compared, SiGe among them. The channel's gap, which the barrier for electrons subtracts, is unchecked, as are the density, the permittivity and the bonds.", "properties": {}}, "caveats": ["The potential feels no long-range field, and it sets where the ions near the interface end up, and so the interface's dipole. Melting eight pairs again in r²SCAN moved their mean barriers by up to 0.7 eV, and the standard errors leave that out.", "A stack has a gap if r²SCAN gives it over 0.3 eV at its one k-point. The others are averaged in, and the mean is unsound if they are the majority.", "By our own rule, a cell is partly crystallised if its cations' strongest Bragg peak is over half a perfect crystal's. Glassy ones have 0.15 to 0.4 of it, and some lie between.", "The hybrid's gaps of these glasses can miss those of real films by about 2 eV either way. Silica's is 9.9 eV against a measured 8.9 (Afanas'ev and Stesmans, 2000)."], "this_stack": {"electron_barrier_ev": 3.193, "hole_barrier_ev": 2.348, "r2scan_gap_at_one_k_point_ev": 1.215}, "mean_of_all_stacks": {"electron_barrier_ev": 3.276, "hole_barrier_ev": 2.265, "percent_with_a_gap": 100.0}, "partly_crystallised": false, "strongest_bragg_peak_of_the_cations": 0.22, "mean_atom_of_the_channel_faces": {"bonds_to_insulator_anions": 2.25, "bonds_to_insulator_cations": 0.5, "bonds_along_the_face": 0.0, "share_with_under_four_bonds": 0.0}, "largest_force_left_ev_angstrom": 0.247, "quench_ps": 13.8, "structure_from_learned_potential": {"lattice_angstrom": [[12.219, 0.0, 0.0], [0.0, 12.219, 0.0], [0.0, 0.0, 33.38]], "sites_fractional": [["In", 0.0212, 0.0413, 0.4552], ["In", 0.2538, 0.258, 0.4545], ["In", 0.0178, 0.5089, 0.4594], ["In", 0.2417, 0.7398, 0.4623], ["In", 0.538, 0.0144, 0.4652], ["In", 0.735, 0.2564, 0.4675], ["In", 0.5565, 0.5442, 0.4598], ["In", 0.7756, 0.7556, 0.4495], ["As", 0.1259, 0.3776, 0.4102], ["As", 0.392, 0.1247, 0.4172], ["As", 0.123, 0.8743, 0.4143], ["As", 0.3846, 0.6276, 0.4162], ["As", 0.6288, 0.3812, 0.4148], ["As", 0.8685, 0.1376, 0.4143], ["As", 0.6306, 0.8784, 0.4138], ["As", 0.8918, 0.619, 0.408], ["In", 0.9979, 0.25, 0.3661], ["In", 0.2553, 0.002, 0.3687], ["In", 0.0064, 0.7556, 0.3643], ["In", 0.2565, 0.5049, 0.3668], ["In", 0.5033, 0.2542, 0.3673], ["In", 0.7568, 0.0052, 0.3667], ["In", 0.5011, 0.7523, 0.3666], ["In", 0.7535, 0.4988, 0.3659], ["As", 0.125, 0.125, 0.3203], ["As", 0.375, 0.375, 0.3203], ["As", 0.125, 0.625, 0.3203], ["As", 0.375, 0.875, 0.3203], ["As", 0.625, 0.125, 0.3203], ["As", 0.875, 0.375, 0.3203], ["As", 0.625, 0.625, 0.3203], ["As", 0.875, 0.875, 0.3203], ["In", 0.0, 0.0, 0.2745], ["In", 0.25, 0.25, 0.2745], ["In", 0.0, 0.5, 0.2745], ["In", 0.25, 0.75, 0.2745], ["In", 0.5, 0.0, 0.2745], ["In", 0.75, 0.25, 0.2745], ["In", 0.5, 0.5, 0.2745], ["In", 0.75, 0.75, 0.2745], ["As", 0.125, 0.375, 0.2288], ["As", 0.375, 0.125, 0.2288], ["As", 0.125, 0.875, 0.2288], ["As", 0.375, 0.625, 0.2288], ["As", 0.625, 0.375, 0.2288], ["As", 0.875, 0.125, 0.2288], ["As", 0.625, 0.875, 0.2288], ["As", 0.875, 0.625, 0.2288], ["In", 0.0, 0.25, 0.183], ["In", 0.25, 0.0, 0.183], ["In", 0.0, 0.75, 0.183], ["In", 0.25, 0.5, 0.183], ["In", 0.5, 0.25, 0.183], ["In", 0.75, 0.0, 0.183], ["In", 0.5, 0.75, 0.183], ["In", 0.75, 0.5, 0.183], ["As", 0.125, 0.125, 0.1373], ["As", 0.375, 0.375, 0.1373], ["As", 0.125, 0.625, 0.1373], ["As", 0.375, 0.875, 0.1373], ["As", 0.625, 0.125, 0.1373], ["As", 0.875, 0.375, 0.1373], ["As", 0.625, 0.625, 0.1373], ["As", 0.875, 0.875, 0.1373], ["In", 0.9935, 0.0034, 0.0936], ["In", 0.2513, 0.257, 0.0897], ["In", 0.0052, 0.496, 0.09], ["In", 0.2506, 0.7498, 0.0903], ["In", 0.4943, 0.0061, 0.0911], ["In", 0.7515, 0.2511, 0.0893], ["In", 0.5002, 0.4978, 0.0904], ["In", 0.7534, 0.7524, 0.0899], ["As", 0.1397, 0.388, 0.0417], ["As", 0.387, 0.1397, 0.0414], ["As", 0.1138, 0.8783, 0.0479], ["As", 0.3756, 0.6206, 0.0443], ["As", 0.6338, 0.3882, 0.0391], ["As", 0.8739, 0.1195, 0.0446], ["As", 0.6257, 0.8866, 0.0449], ["As", 0.887, 0.6312, 0.0418], ["In", 0.0134, 0.2451, 0.0053], ["In", 0.2167, 0.0334, 0.0108], ["In", 0.0285, 0.7405, 0.9934], ["In", 0.2438, 0.5381, 0.986], ["In", 0.5393, 0.2458, 0.9906], ["In", 0.7396, 0.0108, 0.9941], ["In", 0.5152, 0.7434, 0.0046], ["In", 0.7362, 0.5437, 0.9947], ["O", 0.0267, 0.7459, 0.8326], ["O", 0.9172, 0.286, 0.6518], ["Sc", 0.0917, 0.5666, 0.5528], ["O", 0.2026, 0.7858, 0.8921], ["O", 0.8192, 0.5638, 0.9368], ["O", 0.1601, 0.095, 0.8129], ["Sc", 0.7993, 0.6259, 0.527], ["O", 0.6108, 0.3451, 0.6092], ["Sc", 0.6252, 0.5047, 0.6536], ["O", 0.1219, 0.1389, 0.9747], ["O", 0.5405, 0.1078, 0.5997], ["Sc", 0.8963, 0.3883, 0.5348], ["Sc", 0.1144, 0.9055, 0.6967], ["O", 0.3588, 0.7464, 0.7137], ["O", 0.4602, 0.0113, 0.9024], ["Sc", 0.4043, 0.4253, 0.718], ["Sc", 0.1302, 0.5269, 0.651], ["O", 0.8302, 0.3633, 0.8972], ["O", 0.4322, 0.7483, 0.9499], ["O", 0.8496, 0.828, 0.875], ["O", 0.0025, 0.1435, 0.763], ["O", 0.1066, 0.4929, 0.9498], ["Sc", 0.7248, 0.102, 0.8243], ["O", 0.5863, 0.0106, 0.8128], ["Sc", 0.8469, 0.9845, 0.9018], ["Sc", 0.0291, 0.8272, 0.5169], ["Sc", 0.1769, 0.0406, 0.5266], ["Sc", 0.1049, 0.3961, 0.7496], ["Sc", 0.3882, 0.059, 0.6985], ["Sc", 0.8033, 0.2207, 0.9308], ["O", 0.7012, 0.356, 0.6792], ["Sc", 0.8595, 0.7951, 0.8103], ["Sc", 0.7617, 0.5377, 0.7794], ["O", 0.9777, 0.4024, 0.7995], ["O", 0.2108, 0.9112, 0.6486], ["O", 0.755, 0.3841, 0.7541], ["Sc", 0.1879, 0.4921, 0.8952], ["Sc", 0.3395, 0.8672, 0.7664], ["Sc", 0.8583, 0.9937, 0.7373], ["O", 0.4401, 0.2532, 0.9396], ["Sc", 0.3306, 0.7886, 0.654], ["Sc", 0.444, 0.0045, 0.8456], ["Sc", 0.0274, 0.2687, 0.6039], ["O", 0.6835, 0.6689, 0.6536], ["O", 0.5103, 0.3277, 0.7483], ["O", 0.8735, 0.271, 0.5763], ["Sc", 0.2298, 0.6437, 0.7394], ["O", 0.9099, 0.3268, 0.9663], ["O", 0.216, 0.5703, 0.8423], ["O", 0.9638, 0.7586, 0.9366], ["O", 0.4616, 0.4019, 0.8385], ["O", 0.2172, 0.4465, 0.7043], ["O", 0.8811, 0.8128, 0.7476], ["O", 0.1625, 0.1261, 0.4767], ["Sc", 0.2303, 0.3357, 0.5588], ["Sc", 0.8768, 0.2738, 0.7688], ["O", 0.7477, 0.473, 0.5471], ["Sc", 0.8542, 0.4405, 0.6964], ["O", 0.3293, 0.1533, 0.6474], ["Sc", 0.947, 0.3382, 0.8522], ["O", 0.5301, 0.5586, 0.6053], ["Sc", 0.4718, 0.2519, 0.6241], ["O", 0.2395, 0.1273, 0.897], ["O", 0.7734, 0.6937, 0.58], ["O", 0.0235, 0.5786, 0.6062], ["O", 0.388, 0.1506, 0.8241], ["O", 0.4455, 0.941, 0.6588], ["O", 0.1928, 0.706, 0.9784], ["O", 0.2329, 0.9801, 0.7311], ["O", 0.3376, 0.7001, 0.5141], ["O", 0.9144, 0.107, 0.9366], ["Sc", 0.7787, 0.3299, 0.6211], ["O", 0.345, 0.1778, 0.7369], ["O", 0.6305, 0.6585, 0.9694], ["Sc", 0.2158, 0.0663, 0.618], ["Sc", 0.1901, 0.1329, 0.7567], ["Sc", 0.2921, 0.7376, 0.8427], ["Sc", 0.9733, 0.6705, 0.7197], ["O", 0.6626, 0.6603, 0.8849], ["O", 0.4817, 0.7754, 0.7862], ["O", 0.3382, 0.8945, 0.827], ["O", 0.3586, 0.5369, 0.7623], ["O", 0.4415, 0.6775, 0.864], ["Sc", 0.6042, 0.9881, 0.6631], ["O", 0.3388, 0.5124, 0.9302], ["O", 0.1965, 0.8753, 0.505], ["O", 0.9929, 0.537, 0.6837], ["O", 0.6077, 0.7605, 0.7247], ["O", 0.9489, 0.5484, 0.5181], ["Sc", 0.5798, 0.6911, 0.8274], ["O", 0.0187, 0.9892, 0.5182], ["O", 0.8002, 0.4879, 0.637], ["Sc", 0.6594, 0.253, 0.7218], ["O", 0.6823, 0.1636, 0.9699], ["Sc", 0.2683, 0.7985, 0.5542], ["O", 0.7159, 0.9378, 0.7073], ["Sc", 0.7923, 0.7442, 0.9221], ["O", 0.8025, 0.161, 0.7288], ["O", 0.6745, 0.102, 0.4874], ["O", 0.8517, 0.9922, 0.802], ["O", 0.5953, 0.5716, 0.7844], ["O", 0.8673, 0.2087, 0.8244], ["O", 0.8776, 0.3409, 0.4808], ["O", 0.2454, 0.7413, 0.7847], ["Sc", 0.5983, 0.8833, 0.7665], ["Sc", 0.7144, 0.4935, 0.8887], ["O", 0.0634, 0.3829, 0.5546], ["O", 0.4862, 0.5003, 0.5141], ["O", 0.2708, 0.365, 0.8735], ["O", 0.1406, 0.243, 0.7154], ["O", 0.1617, 0.3745, 0.6257], ["O", 0.6119, 0.8875, 0.6113], ["O", 0.2171, 0.3332, 0.7924], ["Sc", 0.5903, 0.4219, 0.5539], ["O", 0.3917, 0.3697, 0.6604], ["Sc", 0.9913, 0.1857, 0.6949], ["Sc", 0.4257, 0.3855, 0.9017], ["Sc", 0.7569, 0.7596, 0.7023], ["O", 0.8118, 0.5921, 0.7242], ["O", 0.0548, 0.2196, 0.8682], ["Sc", 0.3623, 0.0954, 0.9321], ["O", 0.5037, 0.0052, 0.5278], ["O", 0.0863, 0.5702, 0.7617], ["O", 0.1692, 0.1718, 0.569], ["Sc", 0.3726, 0.5003, 0.6138], ["Sc", 0.4629, 0.9523, 0.5881], ["O", 0.0132, 0.9858, 0.8798], ["O", 0.2768, 0.6159, 0.6428], ["Sc", 0.5882, 0.3843, 0.801], ["O", 0.6942, 0.7939, 0.8061], ["O", 0.3969, 0.7957, 0.5973], ["O", 0.8833, 0.7672, 0.4987], ["O", 0.2782, 0.3633, 0.5024], ["Sc", 0.3138, 0.4511, 0.8151], ["O", 0.158, 0.5905, 0.4868], ["O", 0.111, 0.7387, 0.557], ["Sc", 0.4769, 0.1545, 0.775], ["O", 0.4614, 0.9861, 0.7486], ["O", 0.5549, 0.1345, 0.6901], ["O", 0.3904, 0.3419, 0.5833], ["O", 0.6344, 0.2178, 0.7926], ["Sc", 0.0367, 0.8174, 0.8838], ["O", 0.2581, 0.5141, 0.5642], ["Sc", 0.513, 0.6324, 0.9167], ["O", 0.9622, 0.3415, 0.7241], ["Sc", 0.9494, 0.459, 0.9334], ["Sc", 0.2337, 0.2891, 0.6695], ["O", 0.7144, 0.4493, 0.8326], ["O", 0.6818, 0.6419, 0.4841], ["O", 0.9853, 0.0084, 0.6997], ["O", 0.2861, 0.9766, 0.5707], ["Sc", 0.4947, 0.6556, 0.7397], ["O", 0.7714, 0.8995, 0.9474], ["O", 0.1199, 0.7441, 0.7076], ["O", 0.2873, 0.9628, 0.9605], ["Sc", 0.2324, 0.2128, 0.8449], ["Sc", 0.995, 0.0929, 0.8203], ["Sc", 0.8755, 0.6334, 0.6272], ["O", 0.5676, 0.4693, 0.9135], ["O", 0.5143, 0.533, 0.6975], ["Sc", 0.029, 0.5807, 0.8193], ["Sc", 0.6052, 0.1325, 0.5423], ["O", 0.8989, 0.7419, 0.6695], ["O", 0.098, 0.1593, 0.6448], ["O", 0.6183, 0.2841, 0.5239], ["Sc", 0.6234, 0.7241, 0.6044], ["O", 0.021, 0.4803, 0.8764], ["Sc", 0.3233, 0.5318, 0.5095], ["Sc", 0.283, 0.8071, 0.9434], ["O", 0.8714, 0.6254, 0.8082], ["O", 0.7494, 0.1034, 0.8836], ["Sc", 0.0784, 0.1125, 0.9143]]}, "structure_after_r2scan": {"lattice_angstrom": [[12.219, 0.0, 0.0], [0.0, 12.219, 0.0], [0.0, 0.0, 33.38]], "sites_fractional": [["In", 0.013, 0.0321, 0.4553], ["In", 0.2452, 0.2507, 0.4569], ["In", 0.0084, 0.5043, 0.4606], ["In", 0.2299, 0.7308, 0.4643], ["In", 0.5399, 0.0173, 0.4666], ["In", 0.7181, 0.255, 0.4696], ["In", 0.5417, 0.534, 0.4608], ["In", 0.7638, 0.7458, 0.4519], ["As", 0.1207, 0.3736, 0.4116], ["As", 0.3896, 0.1239, 0.4184], ["As", 0.121, 0.8708, 0.4144], ["As", 0.3781, 0.6272, 0.4165], ["As", 0.6232, 0.3788, 0.4143], ["As", 0.8628, 0.1363, 0.4155], ["As", 0.6283, 0.8773, 0.415], ["As", 0.8862, 0.6174, 0.4088], ["In", 0.9943, 0.2461, 0.367], ["In", 0.2543, 0.0006, 0.3698], ["In", 0.0031, 0.7528, 0.365], ["In", 0.253, 0.5011, 0.3681], ["In", 0.4996, 0.2513, 0.3677], ["In", 0.756, 0.0031, 0.3675], ["In", 0.4988, 0.7503, 0.3676], ["In", 0.7503, 0.4959, 0.3665], ["As", 0.125, 0.125, 0.3203], ["As", 0.375, 0.375, 0.3203], ["As", 0.125, 0.625, 0.3203], ["As", 0.375, 0.875, 0.3203], ["As", 0.625, 0.125, 0.3203], ["As", 0.875, 0.375, 0.3203], ["As", 0.625, 0.625, 0.3203], ["As", 0.875, 0.875, 0.3203], ["In", 0.0, 0.0, 0.2745], ["In", 0.25, 0.25, 0.2745], ["In", 0.0, 0.5, 0.2745], ["In", 0.25, 0.75, 0.2745], ["In", 0.5, 0.0, 0.2745], ["In", 0.75, 0.25, 0.2745], ["In", 0.5, 0.5, 0.2745], ["In", 0.75, 0.75, 0.2745], ["As", 0.125, 0.375, 0.2288], ["As", 0.375, 0.125, 0.2288], ["As", 0.125, 0.875, 0.2288], ["As", 0.375, 0.625, 0.2288], ["As", 0.625, 0.375, 0.2288], ["As", 0.875, 0.125, 0.2288], ["As", 0.625, 0.875, 0.2288], ["As", 0.875, 0.625, 0.2288], ["In", 0.0, 0.25, 0.183], ["In", 0.25, 0.0, 0.183], ["In", 0.0, 0.75, 0.183], ["In", 0.25, 0.5, 0.183], ["In", 0.5, 0.25, 0.183], ["In", 0.75, 0.0, 0.183], ["In", 0.5, 0.75, 0.183], ["In", 0.75, 0.5, 0.183], ["As", 0.125, 0.125, 0.1373], ["As", 0.375, 0.375, 0.1373], ["As", 0.125, 0.625, 0.1373], ["As", 0.375, 0.875, 0.1373], ["As", 0.625, 0.125, 0.1373], ["As", 0.875, 0.375, 0.1373], ["As", 0.625, 0.625, 0.1373], ["As", 0.875, 0.875, 0.1373], ["In", 0.9911, 0.0051, 0.0937], ["In", 0.2503, 0.2566, 0.0895], ["In", 0.0017, 0.4976, 0.0899], ["In", 0.249, 0.75, 0.09], ["In", 0.4945, 0.0045, 0.0905], ["In", 0.7457, 0.2549, 0.089], ["In", 0.4957, 0.5009, 0.0897], ["In", 0.7484, 0.7556, 0.0897], ["As", 0.1337, 0.3854, 0.0415], ["As", 0.3749, 0.1309, 0.0412], ["As", 0.1008, 0.8683, 0.0488], ["As", 0.3669, 0.619, 0.0432], ["As", 0.6196, 0.3811, 0.0382], ["As", 0.8669, 0.12, 0.0459], ["As", 0.6248, 0.8888, 0.0433], ["As", 0.8744, 0.6258, 0.0425], ["In", 0.0056, 0.2417, 0.0057], ["In", 0.1999, 0.0237, 0.0118], ["In", 0.0113, 0.7306, 0.9933], ["In", 0.225, 0.5319, 0.9858], ["In", 0.519, 0.2368, 0.9895], ["In", 0.7441, 0.0125, 0.9913], ["In", 0.5054, 0.7474, 0.0042], ["In", 0.7186, 0.54, 0.9961], ["O", 0.9906, 0.7279, 0.8345], ["O", 0.9017, 0.2803, 0.6509], ["Sc", 0.0793, 0.5508, 0.5567], ["O", 0.1774, 0.7752, 0.893], ["O", 0.7973, 0.5523, 0.9381], ["O", 0.1165, 0.0982, 0.8118], ["Sc", 0.7841, 0.6022, 0.5281], ["O", 0.6118, 0.2704, 0.5947], ["Sc", 0.6333, 0.5188, 0.6667], ["O", 0.107, 0.1299, 0.9748], ["O", 0.5153, 0.0791, 0.601], ["Sc", 0.8913, 0.3719, 0.5344], ["Sc", 0.0946, 0.8978, 0.6999], ["O", 0.3373, 0.7444, 0.7166], ["O", 0.4311, 0.0185, 0.9031], ["Sc", 0.3838, 0.4183, 0.7196], ["Sc", 0.1238, 0.5054, 0.6545], ["O", 0.802, 0.3538, 0.8979], ["O", 0.4136, 0.744, 0.9512], ["O", 0.8234, 0.8126, 0.8762], ["O", 0.9432, 0.1176, 0.7605], ["O", 0.0826, 0.4912, 0.9502], ["Sc", 0.6921, 0.0965, 0.8279], ["O", 0.5582, 0.9992, 0.8177], ["Sc", 0.8196, 0.9685, 0.9009], ["Sc", 0.0115, 0.8166, 0.5193], ["Sc", 0.1624, 0.0302, 0.5274], ["Sc", 0.0799, 0.3822, 0.7503], ["Sc", 0.3827, 0.0501, 0.698], ["Sc", 0.7848, 0.2092, 0.9308], ["O", 0.6776, 0.3475, 0.6727], ["Sc", 0.8328, 0.7908, 0.8091], ["Sc", 0.737, 0.5258, 0.7735], ["O", 0.9458, 0.3956, 0.7988], ["O", 0.196, 0.9015, 0.6519], ["O", 0.7114, 0.3641, 0.7577], ["Sc", 0.163, 0.4883, 0.8955], ["Sc", 0.3168, 0.8619, 0.768], ["Sc", 0.8335, 0.9957, 0.7372], ["O", 0.4122, 0.2492, 0.9406], ["Sc", 0.3242, 0.7919, 0.6563], ["Sc", 0.4112, 0.0041, 0.8469], ["Sc", 0.0187, 0.2556, 0.6043], ["O", 0.6631, 0.6789, 0.6535], ["O", 0.49, 0.3169, 0.7497], ["O", 0.8682, 0.2557, 0.5754], ["Sc", 0.2088, 0.6409, 0.742], ["O", 0.9057, 0.3085, 0.9624], ["O", 0.1928, 0.5647, 0.8433], ["O", 0.9406, 0.7491, 0.938], ["O", 0.4347, 0.4019, 0.8391], ["O", 0.2018, 0.4181, 0.7057], ["O", 0.8382, 0.8217, 0.7465], ["O", 0.1559, 0.1145, 0.4766], ["Sc", 0.2257, 0.3258, 0.5631], ["Sc", 0.839, 0.2575, 0.7678], ["O", 0.7359, 0.4466, 0.5496], ["Sc", 0.8541, 0.4207, 0.6892], ["O", 0.3158, 0.1382, 0.6468], ["Sc", 0.9142, 0.3311, 0.8518], ["O", 0.5327, 0.5313, 0.6097], ["Sc", 0.4658, 0.2272, 0.6286], ["O", 0.207, 0.1174, 0.8964], ["O", 0.7574, 0.6758, 0.5795], ["O", 0.0133, 0.5626, 0.6102], ["O", 0.3403, 0.1394, 0.8184], ["O", 0.4325, 0.9226, 0.6617], ["O", 0.1752, 0.6987, 0.9791], ["O", 0.2139, 0.9731, 0.7348], ["O", 0.3237, 0.6912, 0.5161], ["O", 0.8843, 0.0814, 0.9419], ["Sc", 0.763, 0.3244, 0.615], ["O", 0.3318, 0.1781, 0.732], ["O", 0.6198, 0.6593, 0.9698], ["Sc", 0.2012, 0.0523, 0.619], ["Sc", 0.1934, 0.1278, 0.7608], ["Sc", 0.2707, 0.7295, 0.8443], ["Sc", 0.9432, 0.6568, 0.7239], ["O", 0.6378, 0.6493, 0.8871], ["O", 0.4583, 0.7634, 0.7892], ["O", 0.3149, 0.8875, 0.8287], ["O", 0.3361, 0.5305, 0.7628], ["O", 0.4183, 0.6659, 0.8658], ["Sc", 0.5856, 0.9812, 0.6517], ["O", 0.3151, 0.5087, 0.93], ["O", 0.1775, 0.8612, 0.5065], ["O", 0.9867, 0.5197, 0.6907], ["O", 0.5924, 0.7643, 0.728], ["O", 0.9381, 0.534, 0.5199], ["Sc", 0.5579, 0.6695, 0.8295], ["O", 0.0043, 0.9808, 0.5177], ["O", 0.7906, 0.4822, 0.6342], ["Sc", 0.6273, 0.2545, 0.7172], ["O", 0.6664, 0.1618, 0.9706], ["Sc", 0.2481, 0.784, 0.5567], ["O", 0.7082, 0.9412, 0.6899], ["Sc", 0.7649, 0.7328, 0.9245], ["O", 0.7421, 0.1468, 0.7354], ["O", 0.6725, 0.1005, 0.4931], ["O", 0.8191, 0.9773, 0.807], ["O", 0.5726, 0.5629, 0.7818], ["O", 0.8357, 0.2012, 0.8245], ["O", 0.8659, 0.3335, 0.4797], ["O", 0.2217, 0.7379, 0.7869], ["Sc", 0.5722, 0.8714, 0.7742], ["Sc", 0.6894, 0.4842, 0.8911], ["O", 0.056, 0.3716, 0.5566], ["O", 0.474, 0.4967, 0.516], ["O", 0.243, 0.3588, 0.8742], ["O", 0.1198, 0.2194, 0.7196], ["O", 0.1561, 0.3544, 0.6278], ["O", 0.5871, 0.8688, 0.604], ["O", 0.1911, 0.3226, 0.7933], ["Sc", 0.5662, 0.4025, 0.5556], ["O", 0.3826, 0.3507, 0.6632], ["Sc", 0.9789, 0.1688, 0.6948], ["Sc", 0.3994, 0.3801, 0.9018], ["Sc", 0.7341, 0.7807, 0.6977], ["O", 0.7643, 0.5512, 0.714], ["O", 0.0189, 0.2128, 0.8717], ["Sc", 0.329, 0.0945, 0.9336], ["O", 0.4898, 0.0093, 0.5263], ["O", 0.0832, 0.5484, 0.7652], ["O", 0.1582, 0.1598, 0.5701], ["Sc", 0.3725, 0.482, 0.621], ["Sc", 0.446, 0.9382, 0.5801], ["O", 0.9851, 0.9753, 0.8802], ["O", 0.2664, 0.5896, 0.6488], ["Sc", 0.5682, 0.3783, 0.8029], ["O", 0.6704, 0.7755, 0.8103], ["O", 0.3756, 0.7809, 0.5981], ["O", 0.8702, 0.7514, 0.5008], ["O", 0.2687, 0.3527, 0.5057], ["Sc", 0.287, 0.4458, 0.8153], ["O", 0.1485, 0.5805, 0.4878], ["O", 0.0912, 0.7252, 0.5591], ["Sc", 0.4537, 0.1534, 0.777], ["O", 0.4433, 0.9854, 0.7513], ["O", 0.5288, 0.1347, 0.6815], ["O", 0.3942, 0.3358, 0.5852], ["O", 0.5897, 0.2142, 0.8074], ["Sc", 0.0088, 0.8044, 0.8847], ["O", 0.2462, 0.5019, 0.5674], ["Sc", 0.4885, 0.6242, 0.9182], ["O", 0.9365, 0.3178, 0.7252], ["Sc", 0.9293, 0.4495, 0.9329], ["Sc", 0.2235, 0.2676, 0.6744], ["O", 0.6936, 0.4605, 0.8331], ["O", 0.6708, 0.6276, 0.4842], ["O", 0.9635, 0.9972, 0.6981], ["O", 0.2689, 0.9612, 0.5707], ["Sc", 0.4767, 0.6535, 0.7402], ["O", 0.7456, 0.8883, 0.9474], ["O", 0.0865, 0.7397, 0.7155], ["O", 0.2643, 0.9545, 0.9606], ["Sc", 0.1915, 0.2095, 0.8467], ["Sc", 0.9562, 0.0808, 0.8204], ["Sc", 0.8636, 0.6267, 0.6261], ["O", 0.5416, 0.4606, 0.9156], ["O", 0.4924, 0.5295, 0.6984], ["Sc", 0.0049, 0.5663, 0.8174], ["Sc", 0.5886, 0.1441, 0.5459], ["O", 0.8798, 0.7223, 0.6729], ["O", 0.0847, 0.1455, 0.6461], ["O", 0.5837, 0.283, 0.5153], ["Sc", 0.604, 0.7049, 0.6018], ["O", 0.9952, 0.4718, 0.8757], ["Sc", 0.3101, 0.5223, 0.5132], ["Sc", 0.2626, 0.7993, 0.9436], ["O", 0.8666, 0.6236, 0.7857], ["O", 0.7292, 0.0974, 0.8858], ["Sc", 0.048, 0.1014, 0.9157]]}, "definitions": "The barrier for holes is the channel's valence edge less the insulator's, and that for electrons is the insulator's conduction edge less the channel's. By our own rule, the glass's valence edge passes over one filled level for every 20 anions, which in oxides usually puts it 0.2 to 0.7 eV under the highest, and with nitrogen can put it further. Its conduction edge passes over up to as many empty levels that are spread over fewer than ten atoms.", "run_times": ["r²SCAN and HSE06 on the channel's crystal in our DFT code (8 atoms): 52 s on 16 vCPUs (AMD EPYC).", "melt, quench and vibrations of the glass with PET-MAD, 6 runs (105 atoms): 959 to 2,937 s each on 4 vCPUs (AMD EPYC, Intel Xeon).", "r²SCAN relaxation of the glass in our DFT code, 6 runs (105 atoms): 75 to 466 s each on 16 vCPUs (AMD EPYC, Intel Xeon).", "levels of the glass in our DFT code, once with HSE06 and twice with dielectric-dependent PBE0, 6 runs (105 atoms): 253 to 497 s each on 16 vCPUs (AMD EPYC).", "melt and quench of the insulator on the channel with PET-MAD, 10 runs (260 atoms): 1,104 to 1,432 s each on 16 vCPUs (AMD EPYC).", "r²SCAN relaxation of the stack in our DFT code, 10 runs (260 atoms): 466 to 978 s each on 16 vCPUs (Intel Xeon)."]}